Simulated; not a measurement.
{"property": "adsorption energy", "adsorbate": "GaMe3", "adsorbate_name": "trimethylgallium", "adsorbate_formula": "C3H9Ga", "surface": "a free monolayer of WS₂", "series": ["Adsorption of the compounds MMe3 on a free monolayer of WS₂, changing the central atom M", "Adsorption of GaMe3 on layered materials, changing the material"], "definition": "The energy of the slab with one adsorbate, less those of the relaxed clean slab and the free adsorbate, so that a negative one means binding. It has no zero-point, thermal or spin–orbit term.", "method": "Plane-wave PAW DFT, with a dipole correction and Gaussian smearing of 0.01 eV, extrapolated to none. r²SCAN+rVV10 relaxed the slabs at a cutoff of 570 eV with a shifted 2×2 mesh. rev-vdW-DF2, RPBE-D3, HSE06-D3 and ωB97M-V are self-consistent single points on those structures, at 510 eV (570 for ωB97M-V). D3 is the dftd3 library's, with zero damping for RPBE and Becke–Johnson damping for HSE06. The free adsorbate is in a box, at Γ, relaxed from a conformer that the learned potential OrbMol chose. The DFT code's cutoffs are the middle of a smooth edge, and its single points have its search for lower electronic states. The slab's runs have no spin, and that with the adsorbate was tested for a magnetic state.", "slab": "The sheet has the bulk crystal's lattice, and one atom is held so that it can't drift. Its cell has 32 S and 16 W, and one adsorbate on one side, which is 0.72 per nm².", "search": "The learned potential PET-MAD with D3 and another learned potential proposed poses from 240 starts and 48 further moves. DFT took a few steps in 10 trials, and went on to relax 4. The search was for the whole molecule, and didn't look for its reactions, whose products may lie much lower. Starts were put in contact, so a barrier may lie between the gas and a structure here.", "known_errors": "Against 9 measured energies of hydrocarbons, N₂ and CO on graphite or graphene, r²SCAN+rVV10 passed our check. It missed them by 0.01 eV on average (3% of their mean), and changes between like cases by 0.02 eV (7%). The other methods' errors in the energies were 6% in rev-vdW-DF2 and 6% in RPBE-D3. None of those adsorbates had Ga, so this case counts as unchecked. In 76 adsorptions of molecules on silicon and, less often, its oxide and nitride, mostly weak ones, the mean differences from our values corrected to CCSD(T) were 8% (0.05 eV) for r²SCAN+rVV10, 10% for rev-vdW-DF2, 12% for ωB97M-V, 15% for RPBE-D3 and 17% for HSE06-D3. In 70 random cases, two searches that were at least as thorough as this one differed by over 0.05 eV in five (by up to 1.2 eV, or about 50%), and in a sixth only one of them found a minimum with the molecule whole. So a lower structure is missed in a few per cent or more. In 25 cases, 1.3 to 2 times the area moved the energy by 0.02 eV on average (1%), and 0.19 at most. In 27 cases on nine crystalline faces, a slab half as thick again moved it by 0.01 eV on average (1%) and 0.08 at most, but on rutile TiO₂(110) the thickness moved it by up to 0.3 eV (12%).", "adsorption_energy_eV": {"r²SCAN+rVV10": -0.49, "rev-vdW-DF2": -0.46, "RPBE-D3": -0.56, "HSE06-D3": -0.75, "ωB97M-V": -0.57}, "agreement": "The 5 functionals agree on the sign. They span 0.29 eV, or 59% of r²SCAN+rVV10's value.", "in_r²SCAN+rVV10": {"geometry": {"about": "A bond here is a distance within 0.4 Å of the sum of two covalent radii, or 0.3 Å with H.", "binding": "No atom of it is within bonding distance of the surface, and it has no ordinary hydrogen bond.", "pair_that_comes_nearest_to_a_bond_ang": {"adsorbate Ga to surface S": 3.05}, "height_of_its_lowest_Ga_over_the_outermost_S_ang": 3.06, "largest_move_in_the_slab_but_for_H_ang": {"S": 0.02}, "shortest_distance_to_its_periodic_images_ang": 8.11}, "parts_of_the_energy_eV": {"straining_the_slab": 0.0, "straining_the_adsorbate": 0.04, "joining_the_two_in_those_shapes": -0.53}, "rVV10's_term_within_the_whole_eV": -0.34, "bader_charges_e": {"net_on_the_adsorbate's_atoms": -0.02}, "dipole_of_the_free_adsorbate_debye": 0.0, "shift_of_the_vacuum_level_on_adsorption_eV": 0.08, "structure": {"about": "In Å, from the slab's nearest atom, with z along the outward normal.", "cell_ang": [[12.682, 0.0, 0.0], [-6.341, 10.983, 0.0], [0.0, 0.0, 24.0]], "adsorbate": ["Ga 0.00 0.00 3.05", "C 1.31 1.46 3.23", "H 2.21 1.29 2.65", "H 1.60 1.50 4.28", "H 0.90 2.44 2.97", "C -1.91 0.40 3.23", "H -2.09 0.64 4.28", "H -2.55 -0.44 2.97", "H -2.22 1.27 2.65", "C 0.61 -1.86 3.23", "H 0.01 -2.56 2.65", "H 1.66 -1.99 2.97", "H 0.50 -2.13 4.28"], "nearest_atoms_of_the_slab": ["S 0.00 0.00 0.00", "S 1.59 -2.75 -0.01", "S 1.59 2.75 -0.01", "S -3.18 0.00 -0.01", "S -1.59 2.75 -0.01", "S 3.17 0.00 -0.01", "S -1.59 -2.75 -0.01", "S 4.75 2.75 -0.01", "S -4.76 2.74 -0.01", "S 0.00 -5.49 -0.01"]}}, "orbital_levels_from_the_vacuum_eV": {"about": "A thin slab's edges differ from a thick crystal's, and may be those of either face. An empty level within 1.2 eV of the vacuum is left out.", "r²SCAN+rVV10": {"clean_slab_over_the_whole_zone": {"highest_filled": -5.95, "lowest_empty": -3.98}, "free_adsorbate": {"highest_filled": -6.41}, "clean_slab_on_the_mesh": {"highest_filled": -6.01, "lowest_empty": -3.9}, "with_the_adsorbate_on_the_mesh": {"highest_filled": -6.08, "lowest_empty": -3.98, "shares_of_those_on_the_adsorbate": [0.02, 0.0]}}, "HSE06": {"clean_slab_over_the_whole_zone": {"highest_filled": -6.12, "lowest_empty": -3.79}, "free_adsorbate": {"highest_filled": -7.02}, "clean_slab_on_the_mesh": {"highest_filled": -6.19, "lowest_empty": -3.69}, "with_the_adsorbate_on_the_mesh": {"highest_filled": -6.29, "lowest_empty": -3.8, "shares_of_those_on_the_adsorbate": [0.0, 0.0]}}}, "runs_below": "They are those on the slab with its adsorbate, and any that ran out of memory. The references' had like inputs, and are left out with their warnings. The first steps were stopped after six on purpose, which the DFT code can call a failure.", "run_times": ["relaxations with a learned potential, and not DFT (61 atoms): 28 s on one shared H100.", "search for poses with the learned potential PET-MAD-S 1.6.0 and D3 (61 atoms): 454 s on 16 vCPUs (AMD EPYC).", "r²SCAN+rVV10 first steps from several poses in the DFT code, 3 runs (61 atoms): 265 to 426 s each on 8 vCPUs (AMD EPYC).", "r²SCAN+rVV10 relaxation, 4 runs (61 atoms): 37 to 455 s each on 8 vCPUs (AMD EPYC, Intel Xeon).", "r²SCAN+rVV10 single point, 2 runs (61 atoms): 396 to 574 s each on 8 vCPUs (AMD EPYC, Intel Xeon).", "rev-vdW-DF2 and RPBE single points (61 atoms): 66 s on 8 vCPUs (AMD EPYC).", "HSE06 single point (61 atoms): 16 s on one H200.", "ωB97M-V single point (61 atoms): 39 s on one H200."]}